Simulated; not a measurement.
{"defect": "Cl in place of O", "place": "2.0 Å from the electrode's outer plane at interface 1", "stack": "amorphous HfO₂ between TaN(001) electrodes with 4.8 more O per nm²", "series": ["Cl in place of O, in a stack of amorphous HfO₂ between TaN(001) electrodes with 4.8 more O per nm², by its depth", "Impurities in place of O at interface 1, in a stack of amorphous HfO₂ between TaN(001) electrodes with 4.8 more O per nm², by the element", "Cl in place of O at the interface, for amorphous HfO₂ between electrodes, by the electrode"], "model": "The clean cell has 313 atoms and an area of 126 Å², with sides of 11.2 and 11.2 Å. It repeats the electrode and the oxide with no vacuum, so it's a shorted capacitor with two interfaces, whose outer planes of metal are 19.8 Å apart. The electrode is 5 atomic planes of stoichiometric rock-salt TaN(001). It has r²SCAN's lattice. The oxide has 6 O atoms beyond its formula for each interface. So thin a glass lies partly in layers along the electrodes. The learned potential PET-MAD melted the oxide and cooled it over 19 ps to its bulk's density, with springs that kept the electrode whole and the layers from mixing. r²SCAN took the lowest of 3 such stacks, tried 14 local disturbances on it (none of the last round lowered it by over 0.06 eV), and relaxed its atoms and period. It is one model, and a real interface has many structures. A barrier comes from a straight line through the oxide's inner potentials, extended towards the metal, though in a glass they can bend. ", "method": "Plane-wave PAW DFT, with waves that fade out about a cutoff of 510 eV and end at 561, a shifted 2×2×1 k-mesh and 0.2 eV of Gaussian smearing, extrapolated to none. The meta-GGA r²SCAN relaxed all the atoms. The screened hybrid HSE06, the meta-GGA LAK and the GGA PBEsol are single points on its structures. Each functional's last run had a search for lower electronic states, and a free spin unless a note says otherwise. A hybrid gives the oxide the widest gap of these, and is the least suited to the metal. The learned potential PET-MAD relaxed 14 starts at this site. r²SCAN relaxed 3 of the resulting forms. Before r²SCAN's lowest form was chosen, another learned potential relaxed 64 distortions of the best so far, which gave no new form to try. The lattice is the clean stack's. Every formation energy includes r²SCAN's step to a 4×4×1 mesh, which is −0.05 eV. The oxide's band edges are its bulk's in the same functional, lined up by the potential at its inner atoms. A glass's lie in the tails of its bands. The cell is neutral, so any charge on the defect comes from the electrodes, whose Fermi level sets it. Every value is for this cell's 8.0 × 10¹³ defects per cm², with no correction to a lone defect. Inside the oxide that density favours smaller charges, lowers a positive defect's levels and raises a negative one's. No value has vibrations or temperature.", "known_errors": "Against 10 measured barriers for electrons, in stacks with stoichiometric interfaces, HSE06 was 1.34 eV off on average (42% of their size), mostly too low. That failed our check, as it did no better between like cases than predicting no change. Against 8 measured barriers for electrons, in stacks with oxidised interfaces, HSE06 was 0.80 eV off on average (25% of their size), mostly too low. That failed our check, as it did no better between like cases than predicting no change. A defect's shift of the barrier had the measured sign in 9 of 9 cases in HSE06, as a median over sites, though 7 of those medians were under 0.1 eV. No formation energy or size of a shift was checked. Where this model's barriers differ from a real gate's, a defect inside the oxide can take another charge there, and its energy differs by about its charge times that. In r²SCAN, doubling the cell's area (at one k-point) lowered the formation energies of charged defects inside the oxide by 0.07 to 0.21 eV in HfO₂ (four cases, averaging 3.5% of their mean size) and by 0.4 to 0.5 eV in SiO₂ (three, 23%). It moved two in amorphous Al₂O₃ by −0.1 and +0.7 eV, the second of which had rebuilt the small cell's glass, and two at an interface by up to 0.06 eV. A harder search, from other random starts, agreed within 0.02 eV in 22 of 23 sampled cases, and lowered one O vacancy in a glass by 1.4 eV (23%). Both used only PET-MAD. Further starts from another learned potential lowered 5 of 50 cases by over 0.1 eV, by a median of 0.4 eV (19%) and up to 4.8, and the method says whether this case had those. No search annealed, so a lower form can still be missed, above all in a glass.", "conventions": "A formation energy exchanges atoms with Cl₂ molecules and O₂ molecules. Edges and peaks count from the Fermi level, and the near atoms' places from the defect, with z rising through the oxide from interface 1 to 2. The barrier runs from the Fermi level to the oxide's conduction edge. The bands' shift fades towards a far electrode because the two are shorted. The barrier's shift follows that of the bands back to the nearer interface, and a positive one raises the electrode's effective work function. A peak is one in the density of Kohn–Sham states on the oxide's atoms near the defect, between −5 and +2.8 eV, and isn't a charge transition level. An orbital of both spins that lay wholly on those atoms would count as two states.", "the_site_in_the_clean_stack_in_r²SCAN": [{"atom": "O263", "bonds_angstrom": ["Ta 2.07", "Hf 2.12", "Hf 2.13"], "bader_charge": -1.33}], "formation_energy_eV": {"HSE06": 3.33, "LAK": 3.69, "r²SCAN": 3.43, "PBEsol": 3.2}, "electron_barrier_of_the_clean_interface_eV": {"HSE06": 1.71, "LAK": 1.32, "r²SCAN": 1.32, "PBEsol": 1.1}, "agreement_of_the_functionals": {"formation_energy": "the same sign in all, with a spread of 0.49 eV, or 14% of its mean size", "shift_of_the_barrier": "the same sign in all, with a spread of 0.03 eV, or 16% of its mean size"}, "relaxed_structure": {"r²SCAN": {"bonds_angstrom": {"Cl314": {"Ta126": 2.39, "Hf189": 2.52, "Hf270": 2.57}}, "new_bonds_between_host_atoms_angstrom": {"Hf223–O243": 2.29}, "broken_bonds_angstrom": {"Hf173–O197": 3.13, "Hf189–O243": 3.15}, "largest_move_of_a_host_atom_angstrom": {"within 5 Å": 1.02, "beyond": 0.39}, "near_atoms_angstrom": {"Cl314": [0.0, 0.0, 0.0], "Ta126": [-0.11, 0.0, -2.39], "Hf189": [0.63, -2.17, 1.12], "Hf270": [1.19, 1.53, 1.69], "O197": [-0.88, 0.96, 2.32], "O288": [1.42, -0.57, 2.34], "O176": [-2.83, 0.83, 0.48], "N115": [-0.56, 2.08, -2.08], "N114": [2.14, 0.21, -2.13], "O138": [-1.0, -1.71, 2.33], "N106": [-2.21, -0.55, -2.09], "O294": [1.97, 2.39, -0.04], "N122": [0.39, -2.16, -2.32], "O307": [2.47, -2.08, -0.05], "Ta109": [-2.58, 1.55, -1.32], "O243": [-2.35, -2.53, 0.16], "O302": [-0.27, -3.46, -0.26]}}}, "electrons": {"HSE06": {"oxide_edges_nearest_the_defect_in_the_clean_stack_eV": {"valence": -3.84, "conduction": 1.71}, "those_edges_as_the_layer_of_defects_shifts_them_eV": {"valence": -4.0, "conduction": 1.56}, "peaks_that_it_adds_in_that_gap": "none found", "bader_electrons_gained_by_the_electrode": 0.43, "bader_charges": {"Cl314": -0.72, "Ta126": 1.79, "Hf189": 2.71, "Hf270": 2.71}, "their_changes_from_the_clean_stack": {"Ta126": -0.36, "Hf189": -0.06, "Hf270": -0.05}, "spin_on_the_near_atoms_muB": 0.0, "shift_of_the_oxide's_bands_eV_by_distance_from_that_interface": {"5 Å": -0.14, "8 Å": -0.14, "10 Å": -0.09, "13 Å": -0.06, "16 Å": -0.05}}, "LAK": {"oxide_edges_nearest_the_defect_in_the_clean_stack_eV": {"valence": -3.26, "conduction": 1.32}, "those_edges_as_the_layer_of_defects_shifts_them_eV": {"valence": -3.42, "conduction": 1.16}, "peaks_that_it_adds_in_that_gap": "none found", "bader_electrons_gained_by_the_electrode": 0.42, "bader_charges": {"Cl314": -0.75, "Ta126": 1.86, "Hf189": 2.71, "Hf270": 2.72}, "their_changes_from_the_clean_stack": {"Ta126": -0.34, "Hf189": -0.06, "Hf270": -0.04}, "spin_on_the_near_atoms_muB": 0.0, "shift_of_the_oxide's_bands_eV_by_distance_from_that_interface": {"5 Å": -0.15, "8 Å": -0.12, "10 Å": -0.08, "13 Å": -0.06, "16 Å": -0.05}}, "r²SCAN": {"oxide_edges_nearest_the_defect_in_the_clean_stack_eV": {"valence": -3.12, "conduction": 1.32}, "those_edges_as_the_layer_of_defects_shifts_them_eV": {"valence": -3.27, "conduction": 1.18}, "peaks_that_it_adds_in_that_gap": "none found", "bader_electrons_gained_by_the_electrode": 0.41, "bader_charges": {"Cl314": -0.73, "Ta126": 1.78, "Hf189": 2.66, "Hf270": 2.67}, "their_changes_from_the_clean_stack": {"Ta126": -0.33, "Hf189": -0.06, "Hf270": -0.05}, "spin_on_the_near_atoms_muB": 0.0, "shift_of_the_oxide's_bands_eV_by_distance_from_that_interface": {"5 Å": -0.13, "8 Å": -0.12, "10 Å": -0.08, "13 Å": -0.05, "16 Å": -0.05}}, "PBEsol": {"oxide_edges_nearest_the_defect_in_the_clean_stack_eV": {"valence": -2.79, "conduction": 1.1}, "those_edges_as_the_layer_of_defects_shifts_them_eV": {"valence": -2.92, "conduction": 0.97}, "peaks_that_it_adds_in_that_gap": "none found", "bader_electrons_gained_by_the_electrode": 0.4, "bader_charges": {"Cl314": -0.69, "Ta126": 1.69, "Hf189": 2.54, "Hf270": 2.55}, "their_changes_from_the_clean_stack": {"Ta126": -0.32, "Hf189": -0.07, "Hf270": -0.05}, "spin_on_the_near_atoms_muB": 0.0, "shift_of_the_oxide's_bands_eV_by_distance_from_that_interface": {"5 Å": -0.12, "8 Å": -0.11, "10 Å": -0.07, "13 Å": -0.05, "16 Å": -0.04}}}, "run_times": ["search of the defect's forms with the learned potential PET-MAD (313 atoms): 265 s on 16 vCPUs (AMD EPYC).", "relaxation with r²SCAN, 5 runs (313 atoms): 172 to 2,372 s each on 32 vCPUs (AMD EPYC, AMD EPYC 9755, Intel Xeon).", "single point with r²SCAN, 4 runs (313 atoms): 462 to 4,131 s each on 32 vCPUs (AMD EPYC, Intel Xeon).", "relaxations with a learned potential, and not DFT (313 atoms): 22 s on one shared H100.", "single point with HSE06 (313 atoms): 318 s on one H200.", "single point with HSE06 (313 atoms): 473 s on one H100.", "single point with LAK, 2 runs (313 atoms): 1,444 to 7,065 s each on 32 vCPUs (AMD EPYC, AMD EPYC 9755).", "single point with PBEsol, 2 runs (313 atoms): 758 to 1,915 s each on 32 vCPUs (AMD EPYC, Intel Xeon)."]}